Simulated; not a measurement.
{"material": "amorphous Si₈₂La₁₂Al₆ oxynitride with 48% N", "nominal_atomic_percent": {"Al": 2.36, "La": 4.72, "N": 29.1, "O": 31.53, "Si": 32.28}, "how_its_cells_were_made": "The learned potential PET-MAD-S 1.6 cooled 6 melts of about 100 atoms (starting temperature 3700 to 4000 K) at 82 to 88 K/ps, with its pressure corrected to DFT's, to 45% of their starting temperature, and then to 300 K in a few ps. VASP, in r²SCAN+rVV10 without spin, then relaxed each glass's atoms and volume at 0 K. Springs kept the hot anions from pairing. So fast a quench leaves more disorder than a real glass has, and the composition may really crystallise or unmix.", "cell": "Number 2 of 6. One cell's values scatter about the glass's.", "atoms_in_the_cell": {"Al": 3, "La": 4, "N": 29, "O": 31, "Si": 32}, "structure": {"method": "A learned potential's quench, last relaxed in r²SCAN+rVV10 by our DFT code.", "cubic_cell_side_angstrom": 10.685, "positions_angstrom": {"Al": [[1.22, 8.93, 1.61], [10.49, 9.02, 7.57], [6.37, 4.46, 2.4]], "La": [[3.67, 3.68, 8.47], [10.52, 6.45, 9.44], [7.29, 0.73, 9.03], [9.4, 9.95, 4.24]], "N": [[7.54, 9.02, 5.53], [10.44, 1.72, 10.41], [4.12, 8.18, 7.41], [2.53, 3.64, 1.89], [10.09, 9.93, 9.22], [2.03, 10.64, 9.65], [1.41, 10.04, 3.99], [2.85, 3.9, 4.6], [3.03, 9.55, 1.86], [4.0, 9.21, 9.92], [8.38, 1.38, 4.62], [3.85, 1.71, 0.22], [2.71, 8.08, 5.44], [4.92, 7.47, 1.32], [5.63, 6.93, 9.37], [10.08, 2.45, 2.4], [4.99, 10.26, 5.57], [1.48, 8.09, 8.13], [0.76, 5.66, 4.55], [9.27, 4.27, 0.29], [0.74, 7.79, 2.99], [8.18, 0.95, 1.83], [4.59, 1.06, 8.33], [3.31, 1.41, 3.22], [10.43, 10.15, 1.34], [3.67, 5.26, 10.5], [4.89, 3.47, 2.59], [7.89, 3.66, 2.74], [2.51, 5.6, 6.96]], "O": [[0.92, 1.44, 7.94], [0.04, 10.32, 6.39], [6.82, 6.7, 6.94], [1.38, 5.85, 1.43], [6.52, 1.71, 6.61], [4.05, 2.1, 5.95], [2.66, 10.45, 6.75], [10.14, 5.67, 6.93], [1.25, 4.13, 10.17], [8.7, 6.71, 5.13], [8.71, 3.49, 6.28], [9.85, 5.46, 2.58], [9.55, 7.72, 0.19], [0.14, 8.02, 5.56], [1.57, 1.61, 5.32], [5.59, 10.22, 1.14], [0.81, 3.67, 6.36], [6.36, 9.42, 8.45], [7.14, 2.88, 9.95], [6.99, 9.8, 3.21], [8.8, 1.17, 7.42], [7.82, 5.4, 9.05], [7.9, 9.63, 0.37], [9.1, 7.95, 7.52], [10.05, 3.77, 8.57], [6.43, 5.12, 0.59], [5.55, 4.59, 7.98], [5.14, 8.22, 3.99], [6.26, 5.99, 3.19], [3.66, 6.02, 3.22], [1.51, 8.13, 0.04]], "Si": [[2.96, 2.21, 4.74], [7.63, 4.33, 10.29], [2.67, 10.58, 3.09], [2.21, 8.94, 9.51], [3.69, 9.3, 6.17], [9.91, 1.13, 1.3], [6.44, 5.89, 8.26], [1.81, 4.78, 5.63], [8.12, 1.92, 6.19], [5.15, 8.45, 8.74], [10.44, 3.38, 10.08], [9.52, 9.31, 0.07], [0.49, 0.6, 9.31], [4.4, 9.08, 0.96], [3.68, 0.56, 9.69], [5.05, 6.19, 0.11], [0.6, 6.13, 2.85], [2.31, 4.75, 0.67], [5.04, 1.01, 6.67], [3.77, 2.4, 1.74], [7.13, 10.31, 1.66], [1.4, 8.42, 4.45], [10.06, 4.02, 6.98], [6.18, 9.33, 4.64], [1.3, 0.63, 6.55], [7.98, 7.65, 6.34], [3.54, 4.39, 3.13], [8.44, 2.12, 3.13], [9.38, 4.03, 2.02], [10.24, 6.46, 5.48], [5.02, 6.95, 2.98], [2.66, 7.27, 7.03]]}}, "density": {"method": "The volume that VASP's r²SCAN+rVV10 gave after the learned potential's quench.", "known_error": "It was 4% from the measured density (root mean square) in 45 oxide glasses and dense films.", "g_per_cm3": 3.32}, "thermal_conductivity": {"method": "Calculated by the harmonic theory of Allen and Feldman, in r²SCAN+rVV10 without spin, by our plane-wave PAW DFT code. That relaxed the cell's atoms again at its volume, to 0.003 eV/Å, and found its force constants by perturbation theory, at 500 eV and Γ. They were interpolated to 4×4×4 wavevectors, with the long-ranged forces of the Born charges. A mode's diffusivity sums its couplings to the others by the heat flux, and we gave that sum's delta function a Gaussian's standard deviation of 1.6 meV, which is four spacings of the lower half of the modes. The modes have Bose–Einstein statistics, and the structure is frozen at every temperature. Anharmonicity, the long free paths of sound waves, any electrons' heat and a film's interfaces are left out.", "known_error": "It usually reads low, and it failed its check on films. For about 55 bulk oxide glasses at room temperature, it gave a median 0.8 of the measured value, and 0.65 to 1.1 for eight in ten. About a quarter of those were measured as diffusivities, which we multiplied by our own heat capacities. For 19 oxide and nitride films the median was 0.8 too, but that range was 0.5 to 1.6, and it predicted the changes between one laboratory's films no better than assuming none. In–Zn and In–Ga–Zn oxides read 0.45 to 0.75, and no oxide of Hf or Zr could be checked. Other temperatures are nearly unchecked, and the cold values can be much lower still, as Si₃N₄'s was at 100 K.", "at_300_k_w_per_m_k": 1.01, "along_x_y_and_z_at_300_k_w_per_m_k": [0.928, 1.04, 1.07], "by_temperature_w_per_m_k": {"100 K": 0.391, "150 K": 0.619, "200 K": 0.791, "250 K": 0.918, "300 K": 1.01, "400 K": 1.14, "500 K": 1.22, "600 K": 1.27}}, "dielectric_response": {"method": "Perturbation theory in r²SCAN+rVV10 by our DFT code, on a shifted 2×2×2 mesh, with the ions' part from the harmonic modes at Γ. One soft mode can dominate that part in a cell.", "known_error": "These weren't themselves checked against measurements. In 356 oxide cells both constants were a median 2% above those of a method in VASP, whose static constant erred by about 25% against measured oxides. That one was 1.6 to 1.8 times too high for five of nine films with much La or Zr, and only 0.4 to 0.6 of the four highest measured constants, those of Nb₂O₅, SrTa₂O₆, LaLuO₃ and a bismuth borate.", "electronic_dielectric_constant": 3.41, "static_dielectric_constant": 9.04, "mean_born_charges_e": {"Al": 2.77, "La": 3.96, "N": -2.3, "O": -1.96, "Si": 3.23}}, "run_times": ["r²SCAN+rVV10 relaxation, perturbation theory with a field and Allen–Feldman sums in our DFT code (99 atoms): 358 s on 16 vCPUs (AMD EPYC)."]}